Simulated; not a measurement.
{"formula": "MgMnVS4", "space_group": "Imm2", "property": "electric field gradients and quadrupole couplings", "method": {"name": "r²SCAN", "program": "dft", "known_error": "In our tests on 74 crystals, none a known magnet or with a U, 83 quadrupole couplings lay typically 10% from the measured ones, but small ones can be far off, and in four salts with nearly degenerate d orbitals Fe's Mössbauer splittings were mostly 1.6 to 3 times too large."}, "notes": ["The gradients are for atoms at rest. Vzz is the tensor's principal value of largest size. A coupling is the size of eQVzz/h, for the isotope's tabulated quadrupole moment Q (Stone, IAEA, INDC(NDS)-0833, 2021). A site's number counts its element's sites in the structure's order.", "The gradients are those of the magnetic state, whose order, uneven filling of the orbitals or slight distortion can give a site a gradient or an asymmetry that the structure's symmetry forbids. Where it makes a site's atoms differ, the largest is given. An NQR line leaves out the hyperfine field of that order, which would split it.", "The remaining notes are on the crystal's structure and ground state.", "Without a U, r²SCAN can turn an insulating sulfide or selenide with moments into a metal, as r²SCAN did GaV₄S₈ in our tests, though most such metals had no gap in HSE06 either.", "r²SCAN can give a metal moments that are too large, or that the real one lacks, and can choose the wrong order."], "structure": {"cell": {"a": 7.072, "b": 7.233, "c": 10.5}, "sites": [["Mg", "2a", 0, 0, 0], ["Mg", "2b", 0, 0.5, 0.2517], ["Mn", "4d", 0, 0.2457, 0.6134], ["V", "4c", 0.2686, 0, 0.3696], ["S", "4c", 0.235, 0, 0.6028], ["S", "4c", 0.2761, 0, 0.1342], ["S", "4d", 0, 0.2199, 0.3777], ["S", "4d", 0, 0.2606, 0.8547]], "relaxed_in": "r²SCAN", "starting_structure": "a calculated one from the Alexandria database"}, "values": {"sites": {"Mg1": {"Vzz_1e21_V_per_m2": 0.44, "asymmetry": 0.73, "isotope": "25Mg", "quadrupole_coupling_size_MHz": 2.13, "highest_NQR_line_MHz": 0.588}, "Mg2": {"Vzz_1e21_V_per_m2": 0.74, "asymmetry": 0.43, "isotope": "25Mg", "quadrupole_coupling_size_MHz": 3.57, "highest_NQR_line_MHz": 1.03}, "Mn": {"Vzz_1e21_V_per_m2": -1.11, "asymmetry": 0.64, "isotope": "55Mn", "quadrupole_coupling_size_MHz": 8.88, "highest_NQR_line_MHz": 2.5}, "V": {"Vzz_1e21_V_per_m2": -2.05, "asymmetry": 0.39, "Vzz_axis": "at 69° to its shortest bond (to S)", "isotope": "51V", "quadrupole_coupling_size_MHz": 2.58, "highest_NQR_line_MHz": 0.544}, "S1": {"Vzz_1e21_V_per_m2": -3.22, "asymmetry": 0.47, "isotope": "33S", "quadrupole_coupling_size_MHz": 5.4, "highest_NQR_line_MHz": 2.8}, "S2": {"Vzz_1e21_V_per_m2": -2.89, "asymmetry": 0.73, "isotope": "33S", "quadrupole_coupling_size_MHz": 4.86, "highest_NQR_line_MHz": 2.64}, "S3": {"Vzz_1e21_V_per_m2": 2.61, "asymmetry": 0.05, "isotope": "33S", "quadrupole_coupling_size_MHz": 4.38, "highest_NQR_line_MHz": 2.19}, "S4": {"Vzz_1e21_V_per_m2": 2.35, "asymmetry": 0.49, "isotope": "33S", "quadrupole_coupling_size_MHz": 3.94, "highest_NQR_line_MHz": 2.05}}}, "ground_state": {"method": "r²SCAN", "program": "dft", "energy_above_hull_meV_per_atom": 52, "magnetic_order": "ferromagnetic"}, "notes_on_the_results": {"notes": ["By Löwdin's projections, V's d orbitals hold 3.62 electrons, and dxy + dx²−y² − (dxz + dyz)/2 − dz² is −0.15, with z along the axis of Vzz. These counts move charge from anions to cations, so they compare only between sites with like neighbours, and to about 0.03 electron. A positive imbalance makes Vzz more positive, but uneven p orbitals, which aren't counted, often outweigh it.", "At Mg1, Mg2, Mn, S1, S2, S3 and S4, a coarser mesh of k-points may change the gradient by up to a quarter, or by 0.04 × 10²¹ V/m² where it is small."]}, "run_times": {"this_property": ["r²SCAN single point with electric field gradients, 2 runs (14 atoms, spin-polarised): 47 s (7×7×7 k-mesh) and 1.8 min (9×9×9 k-mesh) on 16 vCPUs (AMD EPYC).", "r²SCAN single point (14 atoms, 7×7×7 k-mesh, spin-polarised): 52 s on 16 vCPUs (AMD EPYC).", "Together these used 56 vCPU-minutes."]}}